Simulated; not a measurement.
{"material": "amorphous Ba₂Sc₂O₅ on GaN", "family": "amorphous insulators on GaN and silicon carbide", "design": {"channel": "GaN", "host": "Ba", "guest": "Sc", "share": 0.5, "nitrogen": 0}, "what": "one periodic stack of amorphous Ba₂Sc₂O₅ and GaN(0001), with two interfaces", "formula": "Ba22Ga120Sc22H18N120O64", "method": "Quenched from the melt with the learned potential PET-MAD, and partly relaxed in r²SCAN with the channel's inner planes held. The barriers use this stack's line-up, HSE06 edges for the channel, and dielectric-dependent PBE0 edges for the vibrating glass. The channel is two mirrored halves, whose backs are capped with hydrogen and face each other across a gap.", "check_against_measurements": {"summary": "Barriers for holes were compared with 18 photoemission values from three groups, mostly of simple oxides on GaN. A change of insulator within one group's values was 0.63 eV off, against 1.03 eV for predicting no change, but among the metal oxides alone it was hardly better than predicting no change. Barriers for electrons failed the same check (1.6 eV off, no better than no change), and oxynitrides, the interface's own dipole and the other properties are unchecked.", "properties": {"barrier for holes": {"bar": "missed, with an error in a change of 0.63 eV, where 0.5 was allowed and predicting no change gives 1.03", "least_change_taken_as_resolved": "0.65 eV"}}, "failed": {"barrier for electrons": "an error in a change of 1.63 eV, against a bar of 0.50 and 1.60 for predicting no change"}}, "known_limit": "Against 12 measured cases on GaN and SiC, ten of this method's conduction edges were within about 0.8 eV, as often high as low. MgO's was about 3 eV too low, and that of an oxide of Al and Ti 1.5 eV too high. So a change in the barrier for electrons between insulators was no better than predicting none.", "caveats": ["By our own rule, a cell is partly crystallised if its cations' strongest Bragg peak is over half a perfect crystal's. Glassy ones have 0.15 to 0.4 of it, and some lie between.", "The hybrid's gaps of these glasses can miss those of real films by about 2 eV either way. Silica's is 9.9 eV against a measured 8.9 (Afanas'ev and Stesmans, 2000), and MgO's barriers on GaN are 2.3 eV for holes and 0.1 for electrons, against a measured 1.2 and 2.8 (Supardan and colleagues, 2019)."], "quench_ps": 13.8, "partly_crystallised": false, "strongest_bragg_peak_of_the_cations": 0.256, "barriers_ev": {"electrons": 1.538, "holes": 0.045}, "r2scan_gap_at_one_k_point_ev": 1.425, "largest_force_left_ev_angstrom": 0.082, "structure_from_learned_potential": {"lattice_angstrom": [[9.567, 5.524, 0.0], [-9.567, 5.524, 0.0], [0.0, 0.0, 50.714]], "sites_fractional": [["Ga", 0.9997, 0.5022, 0.5534], ["Ga", 0.1658, 0.8325, 0.5542], ["Ga", 0.998, 0.0015, 0.5541], ["Ga", 0.1621, 0.3333, 0.555], ["Ga", 0.3355, 0.6698, 0.5568], ["Ga", 0.3377, 0.173, 0.5553], ["Ga", 0.4933, 0.4952, 0.5577], ["Ga", 0.6711, 0.835, 0.5571], ["Ga", 0.4986, 0.9987, 0.5435], ["Ga", 0.6615, 0.3288, 0.5529], ["Ga", 0.8299, 0.6639, 0.545], ["Ga", 0.8322, 0.1669, 0.5541], ["N", 0.1685, 0.6685, 0.5414], ["N", 0.3316, 0.0026, 0.5407], ["N", 0.1679, 0.167, 0.5416], ["N", 0.3322, 0.5013, 0.5426], ["N", 0.5038, 0.8327, 0.5411], ["N", 0.4993, 0.3361, 0.5411], ["N", 0.6605, 0.6631, 0.5422], ["N", 0.8322, 0.0003, 0.5412], ["N", 0.6674, 0.1664, 0.5393], ["N", 0.8292, 0.496, 0.5397], ["N", 0.9984, 0.8335, 0.5405], ["N", 0.9971, 0.3341, 0.5408], ["Ga", 0.1677, 0.6667, 0.5028], ["Ga", 0.3304, 0.001, 0.5013], ["Ga", 0.1671, 0.1675, 0.5029], ["Ga", 0.333, 0.4998, 0.5036], ["Ga", 0.5002, 0.8295, 0.5018], ["Ga", 0.4993, 0.3342, 0.5026], ["Ga", 0.6624, 0.6657, 0.5022], ["Ga", 0.8329, 0.9998, 0.5028], ["Ga", 0.6698, 0.169, 0.5007], ["Ga", 0.8333, 0.4976, 0.501], ["Ga", 0.0019, 0.8358, 0.5014], ["Ga", 0.0004, 0.3333, 0.5024], ["N", 0.0, 0.5, 0.4894], ["N", 0.1667, 0.8333, 0.4894], ["N", 0.0, 0.0, 0.4894], ["N", 0.1667, 0.3333, 0.4894], ["N", 0.3333, 0.6667, 0.4894], ["N", 0.3333, 0.1667, 0.4894], ["N", 0.5, 0.5, 0.4894], ["N", 0.6667, 0.8333, 0.4894], ["N", 0.5, 0.0, 0.4894], ["N", 0.6667, 0.3333, 0.4894], ["N", 0.8333, 0.6667, 0.4894], ["N", 0.8333, 0.1667, 0.4894], ["Ga", 0.0, 0.5, 0.4508], ["Ga", 0.1667, 0.8333, 0.4508], ["Ga", 0.0, 0.0, 0.4508], ["Ga", 0.1667, 0.3333, 0.4508], ["Ga", 0.3333, 0.6667, 0.4508], ["Ga", 0.3333, 0.1667, 0.4508], ["Ga", 0.5, 0.5, 0.4508], ["Ga", 0.6667, 0.8333, 0.4508], ["Ga", 0.5, 0.0, 0.4508], ["Ga", 0.6667, 0.3333, 0.4508], ["Ga", 0.8333, 0.6667, 0.4508], ["Ga", 0.8333, 0.1667, 0.4508], ["N", 0.1667, 0.6667, 0.4382], ["N", 0.3333, 1.0, 0.4382], ["N", 0.1667, 0.1667, 0.4382], ["N", 0.3333, 0.5, 0.4382], ["N", 0.5, 0.8333, 0.4382], ["N", 0.5, 0.3333, 0.4382], ["N", 0.6667, 0.6667, 0.4382], ["N", 0.8333, 1.0, 0.4382], ["N", 0.6667, 0.1667, 0.4382], ["N", 0.8333, 0.5, 0.4382], ["N", 0.0, 0.8333, 0.4382], ["N", 1.0, 0.3333, 0.4382], ["Ga", 0.1667, 0.6667, 0.3996], ["Ga", 0.3333, 1.0, 0.3996], ["Ga", 0.1667, 0.1667, 0.3996], ["Ga", 0.3333, 0.5, 0.3996], ["Ga", 0.5, 0.8333, 0.3996], ["Ga", 0.5, 0.3333, 0.3996], ["Ga", 0.6667, 0.6667, 0.3996], ["Ga", 0.8333, 1.0, 0.3996], ["Ga", 0.6667, 0.1667, 0.3996], ["Ga", 0.8333, 0.5, 0.3996], ["Ga", 0.0, 0.8333, 0.3996], ["Ga", 1.0, 0.3333, 0.3996], ["N", 0.0, 0.5, 0.387], ["N", 0.1667, 0.8333, 0.387], ["N", 0.0, 0.0, 0.387], ["N", 0.1667, 0.3333, 0.387], ["N", 0.3333, 0.6667, 0.387], ["N", 0.3333, 0.1667, 0.387], ["N", 0.5, 0.5, 0.387], ["N", 0.6667, 0.8333, 0.387], ["N", 0.5, 0.0, 0.387], ["N", 0.6667, 0.3333, 0.387], ["N", 0.8333, 0.6667, 0.387], ["N", 0.8333, 0.1667, 0.387], ["Ga", 0.0, 0.5, 0.3484], ["Ga", 0.1667, 0.8333, 0.3484], ["Ga", 0.0, 0.0, 0.3484], ["Ga", 0.1667, 0.3333, 0.3484], ["Ga", 0.3333, 0.6667, 0.3484], ["Ga", 0.3333, 0.1667, 0.3484], ["Ga", 0.5, 0.5, 0.3484], ["Ga", 0.6667, 0.8333, 0.3484], ["Ga", 0.5, 0.0, 0.3484], ["Ga", 0.6667, 0.3333, 0.3484], ["Ga", 0.8333, 0.6667, 0.3484], ["Ga", 0.8333, 0.1667, 0.3484], ["N", 0.1667, 0.6667, 0.3358], ["N", 0.3333, 1.0, 0.3358], ["N", 0.1667, 0.1667, 0.3358], ["N", 0.3333, 0.5, 0.3358], ["N", 0.5, 0.8333, 0.3358], ["N", 0.5, 0.3333, 0.3358], ["N", 0.6667, 0.6667, 0.3358], ["N", 0.8333, 1.0, 0.3358], ["N", 0.6667, 0.1667, 0.3358], ["N", 0.8333, 0.5, 0.3358], ["N", 0.0, 0.8333, 0.3358], ["N", 1.0, 0.3333, 0.3358], ["H", 0.3333, 1.0, 0.3157], ["H", 0.1667, 0.1667, 0.3157], ["H", 0.3333, 0.5, 0.3157], ["H", 0.5, 0.8333, 0.3157], ["H", 0.6667, 0.6667, 0.3157], ["H", 0.6667, 0.1667, 0.3157], ["H", 0.8333, 0.5, 0.3157], ["H", 0.0, 0.8333, 0.3157], ["H", 1.0, 0.3333, 0.3157], ["Ga", 0.9975, 0.5053, 0.9977], ["Ga", 0.1704, 0.832, 0.9986], ["Ga", 0.9978, 0.9942, 0.0002], ["Ga", 0.1678, 0.3349, 0.0074], ["Ga", 0.3348, 0.6645, 0.9954], ["Ga", 0.3364, 0.1629, 0.9978], ["Ga", 0.4951, 0.4922, 0.9979], ["Ga", 0.6647, 0.8296, 0.0101], ["Ga", 0.5085, 0.0023, 0.9995], ["Ga", 0.6677, 0.3368, 0.0006], ["Ga", 0.8346, 0.6682, 0.9983], ["Ga", 0.8355, 0.1669, 0.998], ["N", 0.1705, 0.6654, 0.0112], ["N", 0.3377, 0.9985, 0.0119], ["N", 0.1674, 0.1649, 0.0117], ["N", 0.3353, 0.502, 0.0126], ["N", 0.497, 0.8305, 0.0127], ["N", 0.4973, 0.3295, 0.0127], ["N", 0.6631, 0.6604, 0.0123], ["N", 0.8335, 0.0005, 0.0133], ["N", 0.6724, 0.1699, 0.0125], ["N", 0.8325, 0.5031, 0.013], ["N", 0.0029, 0.8314, 0.0126], ["N", 0.9992, 0.335, 0.0117], ["Ga", 0.1672, 0.6665, 0.0499], ["Ga", 0.3335, 0.9996, 0.0505], ["Ga", 0.1678, 0.1647, 0.0515], ["Ga", 0.3364, 0.5034, 0.0514], ["Ga", 0.4958, 0.8329, 0.0518], ["Ga", 0.4994, 0.3323, 0.0508], ["Ga", 0.6667, 0.6622, 0.0518], ["Ga", 0.8362, 0.0033, 0.0522], ["Ga", 0.6672, 0.1673, 0.0509], ["Ga", 0.8335, 0.5005, 0.051], ["Ga", 0.0007, 0.8319, 0.0509], ["Ga", 0.9977, 0.3343, 0.0514], ["N", 0.0, 0.5, 0.0638], ["N", 0.1667, 0.8333, 0.0638], ["N", 0.0, 0.0, 0.0638], ["N", 0.1667, 0.3333, 0.0638], ["N", 0.3333, 0.6667, 0.0638], ["N", 0.3333, 0.1667, 0.0638], ["N", 0.5, 0.5, 0.0638], ["N", 0.6667, 0.8333, 0.0638], ["N", 0.5, 0.0, 0.0638], ["N", 0.6667, 0.3333, 0.0638], ["N", 0.8333, 0.6667, 0.0638], ["N", 0.8333, 0.1667, 0.0638], ["Ga", 0.0, 0.5, 0.1024], ["Ga", 0.1667, 0.8333, 0.1024], ["Ga", 0.0, 0.0, 0.1024], ["Ga", 0.1667, 0.3333, 0.1024], ["Ga", 0.3333, 0.6667, 0.1024], ["Ga", 0.3333, 0.1667, 0.1024], ["Ga", 0.5, 0.5, 0.1024], ["Ga", 0.6667, 0.8333, 0.1024], ["Ga", 0.5, 0.0, 0.1024], ["Ga", 0.6667, 0.3333, 0.1024], ["Ga", 0.8333, 0.6667, 0.1024], ["Ga", 0.8333, 0.1667, 0.1024], ["N", 0.1667, 0.6667, 0.115], ["N", 0.3333, 1.0, 0.115], ["N", 0.1667, 0.1667, 0.115], ["N", 0.3333, 0.5, 0.115], ["N", 0.5, 0.8333, 0.115], ["N", 0.5, 0.3333, 0.115], ["N", 0.6667, 0.6667, 0.115], ["N", 0.8333, 1.0, 0.115], ["N", 0.6667, 0.1667, 0.115], ["N", 0.8333, 0.5, 0.115], ["N", 0.0, 0.8333, 0.115], ["N", 1.0, 0.3333, 0.115], ["Ga", 0.1667, 0.6667, 0.1536], ["Ga", 0.3333, 1.0, 0.1536], ["Ga", 0.1667, 0.1667, 0.1536], ["Ga", 0.3333, 0.5, 0.1536], ["Ga", 0.5, 0.8333, 0.1536], ["Ga", 0.5, 0.3333, 0.1536], ["Ga", 0.6667, 0.6667, 0.1536], ["Ga", 0.8333, 1.0, 0.1536], ["Ga", 0.6667, 0.1667, 0.1536], ["Ga", 0.8333, 0.5, 0.1536], ["Ga", 0.0, 0.8333, 0.1536], ["Ga", 1.0, 0.3333, 0.1536], ["N", 0.0, 0.5, 0.1663], ["N", 0.1667, 0.8333, 0.1663], ["N", 0.0, 0.0, 0.1663], ["N", 0.1667, 0.3333, 0.1663], ["N", 0.3333, 0.6667, 0.1663], ["N", 0.3333, 0.1667, 0.1663], ["N", 0.5, 0.5, 0.1663], ["N", 0.6667, 0.8333, 0.1663], ["N", 0.5, 0.0, 0.1663], ["N", 0.6667, 0.3333, 0.1663], ["N", 0.8333, 0.6667, 0.1663], ["N", 0.8333, 0.1667, 0.1663], ["Ga", 0.0, 0.5, 0.2048], ["Ga", 0.1667, 0.8333, 0.2048], ["Ga", 0.0, 0.0, 0.2048], ["Ga", 0.1667, 0.3333, 0.2048], ["Ga", 0.3333, 0.6667, 0.2048], ["Ga", 0.3333, 0.1667, 0.2048], ["Ga", 0.5, 0.5, 0.2048], ["Ga", 0.6667, 0.8333, 0.2048], ["Ga", 0.5, 0.0, 0.2048], ["Ga", 0.6667, 0.3333, 0.2048], ["Ga", 0.8333, 0.6667, 0.2048], ["Ga", 0.8333, 0.1667, 0.2048], ["N", 0.1667, 0.6667, 0.2175], ["N", 0.3333, 1.0, 0.2175], ["N", 0.1667, 0.1667, 0.2175], ["N", 0.3333, 0.5, 0.2175], ["N", 0.5, 0.8333, 0.2175], ["N", 0.5, 0.3333, 0.2175], ["N", 0.6667, 0.6667, 0.2175], ["N", 0.8333, 1.0, 0.2175], ["N", 0.6667, 0.1667, 0.2175], ["N", 0.8333, 0.5, 0.2175], ["N", 0.0, 0.8333, 0.2175], ["N", 1.0, 0.3333, 0.2175], ["H", 0.3333, 1.0, 0.2376], ["H", 0.1667, 0.1667, 0.2376], ["H", 0.3333, 0.5, 0.2376], ["H", 0.5, 0.8333, 0.2376], ["H", 0.6667, 0.6667, 0.2376], ["H", 0.6667, 0.1667, 0.2376], ["H", 0.8333, 0.5, 0.2376], ["H", 0.0, 0.8333, 0.2376], ["H", 1.0, 0.3333, 0.2376], ["O", 0.6529, 0.7883, 0.8297], ["Sc", 0.0156, 0.8442, 0.9427], ["Ba", 0.1175, 0.1985, 0.9377], ["O", 0.1292, 0.9239, 0.6413], ["O", 0.0983, 0.9409, 0.8496], ["O", 0.9039, 0.84, 0.7228], ["Sc", 0.0587, 0.351, 0.6684], ["O", 0.7154, 0.4172, 0.8313], ["Sc", 0.7088, 0.2159, 0.9434], ["O", 0.1316, 0.9722, 0.6959], ["O", 0.3528, 0.1812, 0.5923], ["O", 0.7627, 0.2114, 0.7953], ["O", 0.5053, 0.1023, 0.8407], ["Sc", 0.9769, 0.7655, 0.6917], ["O", 0.437, 0.8196, 0.7628], ["O", 0.4354, 0.3753, 0.6476], ["O", 0.6821, 0.8293, 0.5925], ["Sc", 0.8323, 0.3605, 0.6094], ["O", 0.1242, 0.2266, 0.683], ["O", 0.6672, 0.3443, 0.9641], ["O", 0.979, 0.9821, 0.9648], ["O", 0.1407, 0.7004, 0.6846], ["O", 0.3558, 0.6615, 0.9602], ["Sc", 0.0548, 0.0371, 0.6626], ["Ba", 0.4742, 0.5798, 0.9199], ["O", 0.8801, 0.0276, 0.6466], ["O", 0.5433, 0.1756, 0.6405], ["O", 0.6642, 0.8347, 0.9013], ["O", 0.3426, 0.3082, 0.9125], ["O", 0.861, 0.7851, 0.6661], ["Sc", 0.3532, 0.4144, 0.6813], ["O", 0.6424, 0.4811, 0.9169], ["Sc", 0.3995, 0.2036, 0.7444], ["Ba", 0.7134, 0.8944, 0.947], ["Sc", 0.8414, 0.6723, 0.7495], ["O", 0.3168, 0.8762, 0.911], ["O", 0.4533, 0.8443, 0.7045], ["Sc", 0.9595, 0.1491, 0.6142], ["O", 0.249, 0.4751, 0.6466], ["Ba", 0.5571, 0.8859, 0.8601], ["Sc", 0.1122, 0.9491, 0.7373], ["O", 0.9585, 0.6862, 0.9166], ["O", 0.1617, 0.8545, 0.5895], ["O", 0.382, 0.3582, 0.7196], ["Sc", 0.2252, 0.7572, 0.7653], ["O", 0.4867, 0.6244, 0.6837], ["Ba", 0.7304, 0.8985, 0.6943], ["Sc", 0.6132, 0.234, 0.8115], ["Ba", 0.4538, 0.6231, 0.7373], ["O", 0.1203, 0.556, 0.7498], ["O", 0.7026, 0.0369, 0.7374], ["Sc", 0.4824, 0.3151, 0.9389], ["Sc", 0.8163, 0.5253, 0.9382], ["O", 0.4937, 0.241, 0.7796], ["O", 0.6487, 0.2902, 0.588], ["Ba", 0.6214, 0.5568, 0.8049], ["O", 0.9727, 0.5146, 0.5885], ["O", 0.1953, 0.7407, 0.8024], ["O", 0.7501, 0.4644, 0.6301], ["O", 0.0415, 0.7914, 0.7633], ["Ba", 0.6965, 0.9322, 0.7847], ["O", 0.7913, 0.5154, 0.7745], ["O", 0.9411, 0.3155, 0.6359], ["O", 0.9973, 0.0005, 0.5905], ["O", 0.3576, 0.704, 0.5918], ["O", 0.8246, 0.3568, 0.9176], ["Ba", 0.9592, 0.5119, 0.8049], ["O", 0.8397, 0.1587, 0.9618], ["Ba", 0.1092, 0.2766, 0.7319], ["Sc", 0.3766, 0.9871, 0.9427], ["O", 0.8174, 0.169, 0.5905], ["Ba", 0.8615, 0.7489, 0.618], ["Ba", 0.5201, 0.6729, 0.6279], ["O", 0.541, 0.0062, 0.9635], ["Ba", 0.2238, 0.9798, 0.8087], ["O", 0.1893, 0.1306, 0.755], ["Ba", 0.8844, 0.8125, 0.8766], ["Ba", 0.7639, 0.299, 0.7479], ["Sc", 0.3395, 0.6896, 0.6798], ["Ba", 0.7053, 0.3659, 0.6784], ["O", 0.929, 0.354, 0.6972], ["O", 0.8831, 0.5808, 0.7149], ["O", 0.0518, 0.9799, 0.9134], ["Sc", 0.1763, 0.0253, 0.6076], ["O", 0.8293, 0.6891, 0.9625], ["Sc", 0.2842, 0.3602, 0.6183], ["O", 0.1375, 0.3189, 0.5907], ["O", 0.4694, 0.4597, 0.963], ["Sc", 0.4985, 0.972, 0.7344], ["Ba", 0.1549, 0.6281, 0.9276], ["Ba", 0.5527, 0.9969, 0.6099], ["O", 0.5255, 0.1637, 0.9221], ["O", 0.5334, 0.176, 0.7201], ["Ba", 0.1646, 0.6714, 0.6222], ["O", 0.6781, 0.696, 0.7624], ["O", 0.1472, 0.1703, 0.6309], ["Sc", 0.0553, 0.5473, 0.7121], ["O", 0.4078, 0.8133, 0.6478], ["O", 0.3036, 0.9617, 0.7438], ["O", 0.4785, 0.4706, 0.5942], ["O", 0.9748, 0.518, 0.963], ["Ba", 0.6617, 0.3291, 0.8798], ["Sc", 0.5429, 0.3251, 0.6183], ["Ba", 0.2792, 0.0557, 0.8833], ["O", 0.3329, 0.1453, 0.9616], ["O", 0.1805, 0.8448, 0.9619], ["O", 0.2124, 0.4961, 0.699], ["Ba", 0.3554, 0.0001, 0.6753]]}, "structure_after_r2scan": {"lattice_angstrom": [[9.567, 5.524, 0.0], [-9.567, 5.524, 0.0], [0.0, 0.0, 50.714]], "sites_fractional": [["Ga", 0.0018, 0.5019, 0.5542], ["Ga", 0.167, 0.8323, 0.5545], ["Ga", 0.0007, 0.0026, 0.5545], ["Ga", 0.1638, 0.3331, 0.5552], ["Ga", 0.3369, 0.6696, 0.5567], ["Ga", 0.34, 0.1725, 0.5551], ["Ga", 0.4944, 0.495, 0.5573], ["Ga", 0.6736, 0.8361, 0.5569], ["Ga", 0.5001, 0.9988, 0.5435], ["Ga", 0.6642, 0.3297, 0.553], ["Ga", 0.8315, 0.6644, 0.546], ["Ga", 0.8346, 0.1668, 0.5547], ["N", 0.1695, 0.6684, 0.5414], ["N", 0.3326, 0.0015, 0.5404], ["N", 0.1702, 0.1676, 0.5415], ["N", 0.3331, 0.501, 0.5423], ["N", 0.5054, 0.8329, 0.5408], ["N", 0.5017, 0.3362, 0.5409], ["N", 0.6621, 0.6634, 0.542], ["N", 0.8354, 0.0015, 0.5411], ["N", 0.6695, 0.1663, 0.5394], ["N", 0.832, 0.4972, 0.54], ["N", 0.9998, 0.8339, 0.5407], ["N", 0.9985, 0.3341, 0.541], ["Ga", 0.1676, 0.6666, 0.5031], ["Ga", 0.3304, 0.0008, 0.5015], ["Ga", 0.1673, 0.1677, 0.5031], ["Ga", 0.3328, 0.4996, 0.5037], ["Ga", 0.5004, 0.8294, 0.5019], ["Ga", 0.4996, 0.3343, 0.5028], ["Ga", 0.6629, 0.6657, 0.5025], ["Ga", 0.8335, 0.0003, 0.503], ["Ga", 0.6702, 0.1691, 0.5011], ["Ga", 0.8337, 0.498, 0.5014], ["Ga", 0.0018, 0.8358, 0.5018], ["Ga", 0.0005, 0.3333, 0.5028], ["N", 0.0, 0.5, 0.4894], ["N", 0.1667, 0.8333, 0.4894], ["N", 0.0, 0.0, 0.4894], ["N", 0.1667, 0.3333, 0.4894], ["N", 0.3333, 0.6667, 0.4894], ["N", 0.3333, 0.1667, 0.4894], ["N", 0.5, 0.5, 0.4894], ["N", 0.6667, 0.8333, 0.4894], ["N", 0.5, 0.0, 0.4894], ["N", 0.6667, 0.3333, 0.4894], ["N", 0.8333, 0.6667, 0.4894], ["N", 0.8333, 0.1667, 0.4894], ["Ga", 0.0, 0.5, 0.4508], ["Ga", 0.1667, 0.8333, 0.4508], ["Ga", 0.0, 0.0, 0.4508], ["Ga", 0.1667, 0.3333, 0.4508], ["Ga", 0.3333, 0.6667, 0.4508], ["Ga", 0.3333, 0.1667, 0.4508], ["Ga", 0.5, 0.5, 0.4508], ["Ga", 0.6667, 0.8333, 0.4508], ["Ga", 0.5, 0.0, 0.4508], ["Ga", 0.6667, 0.3333, 0.4508], ["Ga", 0.8333, 0.6667, 0.4508], ["Ga", 0.8333, 0.1667, 0.4508], ["N", 0.1667, 0.6667, 0.4382], ["N", 0.3333, 1.0, 0.4382], ["N", 0.1667, 0.1667, 0.4382], ["N", 0.3333, 0.5, 0.4382], ["N", 0.5, 0.8333, 0.4382], ["N", 0.5, 0.3333, 0.4382], ["N", 0.6667, 0.6667, 0.4382], ["N", 0.8333, 1.0, 0.4382], ["N", 0.6667, 0.1667, 0.4382], ["N", 0.8333, 0.5, 0.4382], ["N", 0.0, 0.8333, 0.4382], ["N", 1.0, 0.3333, 0.4382], ["Ga", 0.1667, 0.6667, 0.3996], ["Ga", 0.3333, 1.0, 0.3996], ["Ga", 0.1667, 0.1667, 0.3996], ["Ga", 0.3333, 0.5, 0.3996], ["Ga", 0.5, 0.8333, 0.3996], ["Ga", 0.5, 0.3333, 0.3996], ["Ga", 0.6667, 0.6667, 0.3996], ["Ga", 0.8333, 1.0, 0.3996], ["Ga", 0.6667, 0.1667, 0.3996], ["Ga", 0.8333, 0.5, 0.3996], ["Ga", 0.0, 0.8333, 0.3996], ["Ga", 1.0, 0.3333, 0.3996], ["N", 0.0, 0.5, 0.387], ["N", 0.1667, 0.8333, 0.387], ["N", 0.0, 0.0, 0.387], ["N", 0.1667, 0.3333, 0.387], ["N", 0.3333, 0.6667, 0.387], ["N", 0.3333, 0.1667, 0.387], ["N", 0.5, 0.5, 0.387], ["N", 0.6667, 0.8333, 0.387], ["N", 0.5, 0.0, 0.387], ["N", 0.6667, 0.3333, 0.387], ["N", 0.8333, 0.6667, 0.387], ["N", 0.8333, 0.1667, 0.387], ["Ga", 0.0, 0.5, 0.3484], ["Ga", 0.1667, 0.8333, 0.3484], ["Ga", 0.0, 0.0, 0.3484], ["Ga", 0.1667, 0.3333, 0.3484], ["Ga", 0.3333, 0.6667, 0.3484], ["Ga", 0.3333, 0.1667, 0.3484], ["Ga", 0.5, 0.5, 0.3484], ["Ga", 0.6667, 0.8333, 0.3484], ["Ga", 0.5, 0.0, 0.3484], ["Ga", 0.6667, 0.3333, 0.3484], ["Ga", 0.8333, 0.6667, 0.3484], ["Ga", 0.8333, 0.1667, 0.3484], ["N", 0.1667, 0.6667, 0.3358], ["N", 0.3333, 1.0, 0.3358], ["N", 0.1667, 0.1667, 0.3358], ["N", 0.3333, 0.5, 0.3358], ["N", 0.5, 0.8333, 0.3358], ["N", 0.5, 0.3333, 0.3358], ["N", 0.6667, 0.6667, 0.3358], ["N", 0.8333, 1.0, 0.3358], ["N", 0.6667, 0.1667, 0.3358], ["N", 0.8333, 0.5, 0.3358], ["N", 0.0, 0.8333, 0.3358], ["N", 1.0, 0.3333, 0.3358], ["H", 0.3333, 1.0, 0.3157], ["H", 0.1667, 0.1667, 0.3157], ["H", 0.3333, 0.5, 0.3157], ["H", 0.5, 0.8333, 0.3157], ["H", 0.6667, 0.6667, 0.3157], ["H", 0.6667, 0.1667, 0.3157], ["H", 0.8333, 0.5, 0.3157], ["H", 0.0, 0.8333, 0.3157], ["H", 1.0, 0.3333, 0.3157], ["Ga", 0.9963, 0.5054, 0.9972], ["Ga", 0.1676, 0.8326, 0.9983], ["Ga", 0.9963, 0.9945, 0.9997], ["Ga", 0.1678, 0.3361, 0.0071], ["Ga", 0.3344, 0.6664, 0.9954], ["Ga", 0.3346, 0.1637, 0.9979], ["Ga", 0.4937, 0.4928, 0.9977], ["Ga", 0.6646, 0.8308, 0.0091], ["Ga", 0.5062, 0.003, 0.9993], ["Ga", 0.6665, 0.3375, 0.0002], ["Ga", 0.8338, 0.6687, 0.9981], ["Ga", 0.8331, 0.1669, 0.9977], ["N", 0.169, 0.6663, 0.011], ["N", 0.3359, 0.9989, 0.0119], ["N", 0.166, 0.1653, 0.0118], ["N", 0.3348, 0.5035, 0.0126], ["N", 0.4972, 0.8322, 0.0127], ["N", 0.4964, 0.3303, 0.0126], ["N", 0.6625, 0.6612, 0.0122], ["N", 0.8329, 0.0015, 0.0133], ["N", 0.6706, 0.1705, 0.0124], ["N", 0.8318, 0.5035, 0.0127], ["N", 0.0012, 0.8321, 0.0126], ["N", 0.9983, 0.3351, 0.0115], ["Ga", 0.167, 0.6667, 0.0496], ["Ga", 0.3332, 0.9995, 0.0503], ["Ga", 0.1675, 0.1648, 0.0512], ["Ga", 0.3361, 0.5034, 0.0512], ["Ga", 0.4961, 0.8331, 0.0515], ["Ga", 0.4994, 0.3324, 0.0506], ["Ga", 0.6666, 0.6626, 0.0514], ["Ga", 0.8358, 0.0031, 0.0519], ["Ga", 0.6669, 0.1674, 0.0506], ["Ga", 0.8334, 0.5006, 0.0506], ["Ga", 0.0005, 0.8321, 0.0507], ["Ga", 0.9974, 0.3343, 0.051], ["N", 0.0, 0.5, 0.0638], ["N", 0.1667, 0.8333, 0.0638], ["N", 0.0, 0.0, 0.0638], ["N", 0.1667, 0.3333, 0.0638], ["N", 0.3333, 0.6667, 0.0638], ["N", 0.3333, 0.1667, 0.0638], ["N", 0.5, 0.5, 0.0638], ["N", 0.6667, 0.8333, 0.0638], ["N", 0.5, 0.0, 0.0638], ["N", 0.6667, 0.3333, 0.0638], ["N", 0.8333, 0.6667, 0.0638], ["N", 0.8333, 0.1667, 0.0638], ["Ga", 0.0, 0.5, 0.1024], ["Ga", 0.1667, 0.8333, 0.1024], ["Ga", 0.0, 0.0, 0.1024], ["Ga", 0.1667, 0.3333, 0.1024], ["Ga", 0.3333, 0.6667, 0.1024], ["Ga", 0.3333, 0.1667, 0.1024], ["Ga", 0.5, 0.5, 0.1024], ["Ga", 0.6667, 0.8333, 0.1024], ["Ga", 0.5, 0.0, 0.1024], ["Ga", 0.6667, 0.3333, 0.1024], ["Ga", 0.8333, 0.6667, 0.1024], ["Ga", 0.8333, 0.1667, 0.1024], ["N", 0.1667, 0.6667, 0.115], ["N", 0.3333, 1.0, 0.115], ["N", 0.1667, 0.1667, 0.115], ["N", 0.3333, 0.5, 0.115], ["N", 0.5, 0.8333, 0.115], ["N", 0.5, 0.3333, 0.115], ["N", 0.6667, 0.6667, 0.115], ["N", 0.8333, 1.0, 0.115], ["N", 0.6667, 0.1667, 0.115], ["N", 0.8333, 0.5, 0.115], ["N", 0.0, 0.8333, 0.115], ["N", 1.0, 0.3333, 0.115], ["Ga", 0.1667, 0.6667, 0.1536], ["Ga", 0.3333, 1.0, 0.1536], ["Ga", 0.1667, 0.1667, 0.1536], ["Ga", 0.3333, 0.5, 0.1536], ["Ga", 0.5, 0.8333, 0.1536], ["Ga", 0.5, 0.3333, 0.1536], ["Ga", 0.6667, 0.6667, 0.1536], ["Ga", 0.8333, 1.0, 0.1536], ["Ga", 0.6667, 0.1667, 0.1536], ["Ga", 0.8333, 0.5, 0.1536], ["Ga", 0.0, 0.8333, 0.1536], ["Ga", 1.0, 0.3333, 0.1536], ["N", 0.0, 0.5, 0.1663], ["N", 0.1667, 0.8333, 0.1663], ["N", 0.0, 0.0, 0.1663], ["N", 0.1667, 0.3333, 0.1663], ["N", 0.3333, 0.6667, 0.1663], ["N", 0.3333, 0.1667, 0.1663], ["N", 0.5, 0.5, 0.1663], ["N", 0.6667, 0.8333, 0.1663], ["N", 0.5, 0.0, 0.1663], ["N", 0.6667, 0.3333, 0.1663], ["N", 0.8333, 0.6667, 0.1663], ["N", 0.8333, 0.1667, 0.1663], ["Ga", 0.0, 0.5, 0.2048], ["Ga", 0.1667, 0.8333, 0.2048], ["Ga", 0.0, 0.0, 0.2048], ["Ga", 0.1667, 0.3333, 0.2048], ["Ga", 0.3333, 0.6667, 0.2048], ["Ga", 0.3333, 0.1667, 0.2048], ["Ga", 0.5, 0.5, 0.2048], ["Ga", 0.6667, 0.8333, 0.2048], ["Ga", 0.5, 0.0, 0.2048], ["Ga", 0.6667, 0.3333, 0.2048], ["Ga", 0.8333, 0.6667, 0.2048], ["Ga", 0.8333, 0.1667, 0.2048], ["N", 0.1667, 0.6667, 0.2175], ["N", 0.3333, 1.0, 0.2175], ["N", 0.1667, 0.1667, 0.2175], ["N", 0.3333, 0.5, 0.2175], ["N", 0.5, 0.8333, 0.2175], ["N", 0.5, 0.3333, 0.2175], ["N", 0.6667, 0.6667, 0.2175], ["N", 0.8333, 1.0, 0.2175], ["N", 0.6667, 0.1667, 0.2175], ["N", 0.8333, 0.5, 0.2175], ["N", 0.0, 0.8333, 0.2175], ["N", 1.0, 0.3333, 0.2175], ["H", 0.3333, 1.0, 0.2376], ["H", 0.1667, 0.1667, 0.2376], ["H", 0.3333, 0.5, 0.2376], ["H", 0.5, 0.8333, 0.2376], ["H", 0.6667, 0.6667, 0.2376], ["H", 0.6667, 0.1667, 0.2376], ["H", 0.8333, 0.5, 0.2376], ["H", 0.0, 0.8333, 0.2376], ["H", 1.0, 0.3333, 0.2376], ["O", 0.6701, 0.8014, 0.8313], ["Sc", 0.0078, 0.8436, 0.9413], ["Ba", 0.1013, 0.1973, 0.9368], ["O", 0.1324, 0.9254, 0.6421], ["O", 0.0899, 0.9531, 0.8479], ["O", 0.931, 0.856, 0.7216], ["Sc", 0.073, 0.3704, 0.6686], ["O", 0.7238, 0.4275, 0.8314], ["Sc", 0.6983, 0.2122, 0.943], ["O", 0.1563, 0.9912, 0.695], ["O", 0.3618, 0.176, 0.5913], ["O", 0.7756, 0.2272, 0.7953], ["O", 0.5136, 0.1142, 0.8407], ["Sc", 0.004, 0.7749, 0.6912], ["O", 0.4606, 0.8438, 0.764], ["O", 0.4487, 0.3916, 0.6471], ["O", 0.6903, 0.8361, 0.592], ["Sc", 0.838, 0.3574, 0.6104], ["O", 0.1435, 0.2491, 0.6823], ["O", 0.6622, 0.3441, 0.9639], ["O", 0.9735, 0.9815, 0.9646], ["O", 0.1631, 0.7142, 0.6844], ["O", 0.3579, 0.6688, 0.9602], ["Sc", 0.0889, 0.0638, 0.6632], ["Ba", 0.4677, 0.5776, 0.9191], ["O", 0.9014, 0.0097, 0.6476], ["O", 0.5414, 0.1762, 0.6386], ["O", 0.6486, 0.8352, 0.9004], ["O", 0.3325, 0.3063, 0.9125], ["O", 0.8448, 0.7099, 0.6685], ["Sc", 0.3677, 0.4326, 0.6816], ["O", 0.6347, 0.4809, 0.9173], ["Sc", 0.4193, 0.221, 0.7445], ["Ba", 0.7022, 0.8921, 0.9458], ["Sc", 0.8682, 0.6951, 0.7497], ["O", 0.2977, 0.8809, 0.9113], ["O", 0.4742, 0.8598, 0.7052], ["Sc", 0.9676, 0.1474, 0.6151], ["O", 0.2602, 0.4923, 0.6461], ["Ba", 0.5474, 0.8895, 0.8574], ["Sc", 0.1371, 0.9671, 0.7366], ["O", 0.9531, 0.6832, 0.9163], ["O", 0.1661, 0.8554, 0.5897], ["O", 0.4025, 0.3728, 0.7183], ["Sc", 0.2483, 0.7781, 0.7668], ["O", 0.5072, 0.6421, 0.6829], ["Ba", 0.7451, 0.8936, 0.6963], ["Sc", 0.6231, 0.2452, 0.8112], ["Ba", 0.4585, 0.6361, 0.7384], ["O", 0.1609, 0.582, 0.7502], ["O", 0.726, 0.0529, 0.7376], ["Sc", 0.4754, 0.3153, 0.9387], ["Sc", 0.8121, 0.5233, 0.9377], ["O", 0.5105, 0.2652, 0.7801], ["O", 0.6585, 0.2948, 0.5878], ["Ba", 0.6376, 0.567, 0.8029], ["O", 0.9796, 0.5126, 0.5893], ["O", 0.2141, 0.7569, 0.804], ["O", 0.7569, 0.4645, 0.6295], ["O", 0.0672, 0.8158, 0.7642], ["Ba", 0.718, 0.9506, 0.7846], ["O", 0.8176, 0.5382, 0.775], ["O", 0.951, 0.3067, 0.6361], ["O", 0.0075, 0.006, 0.5907], ["O", 0.3619, 0.7055, 0.5914], ["O", 0.8152, 0.3527, 0.9172], ["Ba", 0.9722, 0.5241, 0.8066], ["O", 0.8313, 0.1563, 0.9617], ["Ba", 0.1211, 0.2855, 0.7314], ["Sc", 0.3677, 0.9907, 0.9429], ["O", 0.8233, 0.1672, 0.591], ["Ba", 0.8758, 0.7534, 0.6208], ["Ba", 0.5349, 0.6838, 0.6277], ["O", 0.5334, 0.0071, 0.9633], ["Ba", 0.2249, 0.9931, 0.8079], ["O", 0.2078, 0.1468, 0.7546], ["Ba", 0.8673, 0.8219, 0.8726], ["Ba", 0.7863, 0.3187, 0.7467], ["Sc", 0.3612, 0.7088, 0.6797], ["Ba", 0.7146, 0.4356, 0.6794], ["O", 0.9546, 0.3755, 0.6986], ["O", 0.9177, 0.6029, 0.7171], ["O", 0.0356, 0.9799, 0.9125], ["Sc", 0.185, 0.0283, 0.608], ["O", 0.8273, 0.687, 0.9625], ["Sc", 0.2929, 0.3751, 0.6183], ["O", 0.1425, 0.3209, 0.5908], ["O", 0.4627, 0.4596, 0.9631], ["Sc", 0.5221, 0.9914, 0.735], ["Ba", 0.1547, 0.634, 0.9274], ["Ba", 0.5467, 0.0012, 0.608], ["O", 0.5161, 0.1641, 0.9221], ["O", 0.5561, 0.1954, 0.7212], ["Ba", 0.1745, 0.6772, 0.6231], ["O", 0.6977, 0.7142, 0.7607], ["O", 0.1645, 0.1807, 0.6302], ["Sc", 0.0846, 0.5662, 0.7132], ["O", 0.4239, 0.8278, 0.6471], ["O", 0.3274, 0.983, 0.7437], ["O", 0.4795, 0.4715, 0.5935], ["O", 0.9727, 0.5131, 0.9625], ["Ba", 0.6557, 0.3298, 0.879], ["Sc", 0.5496, 0.3302, 0.6181], ["Ba", 0.2647, 0.0571, 0.8831], ["O", 0.3283, 0.1458, 0.9619], ["O", 0.1722, 0.8453, 0.962], ["O", 0.2376, 0.5149, 0.6989], ["Ba", 0.3869, 0.0221, 0.6764]]}, "definitions": "The barrier for holes is the channel's valence edge less the insulator's, and that for electrons is the insulator's conduction edge less the channel's. By our own rule, the glass's valence edge passes over one filled level for every 20 anions, which in oxides usually puts it 0.2 to 0.7 eV under the highest, and with nitrogen can put it further. Its conduction edge passes over up to as many empty levels that are spread over fewer than ten atoms.", "run_times": ["r²SCAN and HSE06 on the channel's crystal (4 atoms): 11 s on 16 vCPUs (Intel Xeon).", "melt, quench and vibrations of the glass with PET-MAD, 6 runs (99 atoms): 822 to 1,920 s each on 4 vCPUs (AMD EPYC, Intel Xeon).", "r²SCAN relaxation of the glass in the DFT code, 6 runs (99 atoms): 348 to 1,163 s each on 16 vCPUs (Intel Xeon).", "levels of the glass in the DFT code, once with HSE06 and twice with dielectric-dependent PBE0, 6 runs (99 atoms): 363 to 711 s each on 16 vCPUs (AMD EPYC, Intel Xeon).", "melt and quench of the insulator on the channel with PET-MAD, 10 runs (276 atoms): 1,016 to 2,863 s each on 16 vCPUs (AMD EPYC, Intel Xeon).", "r²SCAN relaxation of the stack in the DFT code, 10 runs (366 atoms): 542 to 1,693 s each on 16 vCPUs (Intel Xeon)."]}